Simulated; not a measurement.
{"material": "amorphous SiO₂/largely crystalline HfO₂ with an oxide layer of 75% Th and 25% Sr", "family": "dipole layers between amorphous silica and largely crystalline hafnia", "design": {"dopant": "Sr", "codopant": "Th", "share": 75}, "added_cations_1e14_per_cm2": {"Sr": 1.81, "Th": 5.44}, "method": "Learned potentials made this structure. NEP89 quenched the two films, and PET-MAD relaxed them, and then, with every mass set to 25 u, melted the middle of the stack at 5000 K, held it at 3200 K for 4.5 ps, cooled it to 1400 K in 9 ps and then to 100 K, and relaxed it. r²SCAN at 500 eV (PAW, Γ point, dipole correction) then relaxed it for up to 12 steps, towards 0.12 eV/Å. Atoms tagged 0 stayed where the potentials put them, and those tagged 2 moved as one body. The undoped stacks' and crystalline oxides' values were calculated beforehand in the DFT code, with the same PAW files. A threshold shift is the vacuum step of a blank, which is the same stack with a layer of HfO₂, less this stack's.", "check_against_measurements": "This method missed its check: for six elements, differences between mean shifts were 0.32 V off, where 0.25 was allowed and predicting no change gives 0.44. That supports a large change's direction, and not its size. The other quantities are unchecked. Measured with Sr alone, in other stacks: the most negative of five caps of unknown dose (Kirsch et al., Applied Physics Letters, 2008), whose shifts were 0.25 to 0.6 V in size (Sivasubramani et al., VLSI Symposium 2007). No measured shift was compared for Th.", "limits": "There is no silicon channel, gate metal or fixed charge, and the layer was put at the interface by hand. The potentials have no explicit long-range electrostatics. PET-MAD's energies favour large dipoles more than r²SCAN's do, so it probably exaggerates differences between layers. The slab's free faces can set its gap. The melt's height is fixed by an assumed volume for each oxide, which the added thickness mostly repeats.", "note": "This is one small glass. Its step scatters from glass to glass by 0.6 to 1.2 V, depending on the layer, so only the mean of many is a prediction. A state's shares are as the DFT code divides it among the atoms, and another division would give other shares.", "zero_of_the_shifts": "The blank only adds HfO₂ to HfO₂, which should shift nothing, yet its vacuum step lies 0.26 ± 0.05 V from that of the stack with no layer, for an unknown cause. So the zero of these shifts is unsure by about that much, and those from the blank were mostly more negative than the measured ones.", "threshold_shift_of_all_cells_V": {"mean": -0.555, "standard_error": 0.072, "cells": 128, "mean_from_the_stack_with_no_layer": -0.291}, "r2SCAN": {"vacuum_step_hafnia_less_silica_eV": -1.115, "slab_gap_eV": 4.057, "highest_filled_state_shares": {"O": 0.94, "Si": 0.02, "Hf": 0.0, "Th": 0.03, "Sr": 0.01}, "lowest_empty_state_shares": {"O": 0.4, "Si": 0.0, "Hf": 0.59, "Th": 0.0, "Sr": 0.0}, "threshold_shift_V": -0.587, "largest_force_left_eV_per_angstrom": 0.099, "dopants": {"Sr": {"effective_coordination_number": 5.31, "oxygen_bond_angstrom": 2.55, "share_of_its_oxygens_on_Si": 0.91, "share_of_its_oxygens_on_Hf": 0.36}, "Th": {"effective_coordination_number": 5.45, "oxygen_bond_angstrom": 2.336, "share_of_its_oxygens_on_Si": 0.39, "share_of_its_oxygens_on_Hf": 0.58}}, "Si_O_Si_bridges": 38, "oxygens_on_one_Si": 20, "O_O_bonds": 0}, "structure_from_the_learned_potentials": {"cell_angstrom": [10.5, 10.5, 30.0], "elements": "O O O O O Si Si Si Si O Si Si O O O O O O O O Si Si O O Si Si O O O O Si O O Si Si O O Si O O Si Si Si Si O Si O O O O O O Si Si O O O Si O O O O O Si O O O O O Si O O Hf O Hf Hf Hf Hf O O O O O O O O O O O Hf O O O O O O O O O O O O O O Hf Hf Hf O O O O O Hf Hf Hf O O O O O Hf Hf Hf Hf Hf Hf O Hf O Hf Hf O O O O O Hf Hf O O Hf O O O O Th O O O O O Th O O Sr Th O Th Th O O Th Sr O O O", "tags": "0110100111100100111001010110001111000011111110111000011100000000001110012211112111212112212221211212122112122121212112121221222211221111212221121111111111111111111111", "positions_angstrom": [[1.5, 6.109, 8.813], [2.864, 4.194, 12.777], [8.38, 9.644, 12.048], [9.453, 1.032, 5.486], [9.164, 1.87, 16.546], [4.208, 8.184, 6.491], [9.647, 2.476, 6.281], [0.66, 7.276, 11.819], [3.673, 7.775, 11.424], [3.865, 9.248, 10.783], [7.963, 4.881, 9.708], [3.072, 6.487, 8.679], [7.533, 4.379, 8.182], [10.488, 7.552, 10.36], [8.498, 3.562, 5.867], [2.8, 2.696, 7.805], [2.148, 1.357, 10.073], [0.729, 5.685, 12.012], [4.592, 7.094, 12.541], [9.347, 2.106, 7.844], [7.524, 4.675, 6.596], [1.238, 4.252, 12.518], [7.769, 8.031, 7.924], [2.387, 1.463, 12.776], [6.704, 9.218, 7.954], [10.48, 6.535, 9.08], [0.695, 3.709, 13.942], [3.265, 4.152, 5.72], [8.193, 6.123, 6.211], [9.105, 8.671, 5.684], [1.425, 1.658, 11.483], [4.952, 9.872, 16.448], [9.116, 0.63, 9.978], [7.635, 3.202, 12.162], [9.963, 10.041, 5.997], [0.976, 9.902, 5.478], [5.645, 8.907, 6.769], [2.952, 1.328, 8.669], [6.084, 2.91, 12.605], [8.194, 4.431, 13.005], [1.834, 4.148, 17.335], [8.479, 7.057, 16.166], [9.086, 0.492, 11.575], [6.267, 5.307, 17.288], [9.534, 5.297, 9.455], [2.338, 2.895, 6.248], [8.42, 1.753, 12.349], [3.632, 6.631, 10.206], [10.316, 8.041, 12.925], [3.351, 7.867, 7.844], [0.69, 3.065, 6.116], [9.98, 10.101, 7.619], [4.397, 5.188, 6.359], [5.006, 10.211, 10.098], [5.946, 9.118, 9.367], [7.714, 3.502, 10.545], [5.934, 4.643, 6.156], [2.359, 10.478, 6.093], [3.961, 5.355, 7.927], [3.424, 9.337, 5.671], [2.252, 0.192, 7.725], [2.692, 1.472, 5.498], [4.458, 0.77, 8.933], [8.807, 7.499, 6.818], [10.143, 7.243, 7.681], [4.354, 6.725, 5.744], [2.136, 7.946, 12.014], [0.836, 3.161, 11.364], [7.209, 6.037, 10.575], [9.003, 0.622, 8.401], [7.481, 0.161, 7.971], [7.117, 0.839, 15.042], [3.946, 5.043, 24.094], [5.096, 3.292, 24.518], [8.22, 8.751, 20.407], [0.105, 5.996, 18.804], [2.619, 2.896, 14.482], [0.774, 8.786, 16.925], [10.346, 3.302, 24.522], [2.686, 4.245, 15.981], [4.505, 1.547, 18.34], [1.436, 10.21, 20.883], [2.654, 3.3, 24.469], [1.752, 1.344, 15.515], [5.416, 5.044, 22.704], [10.498, 1.817, 19.317], [1.347, 6.542, 20.835], [5.415, 8.545, 22.702], [10.342, 10.301, 24.517], [8.762, 1.794, 20.33], [7.9, 10.3, 24.468], [7.942, 8.549, 22.51], [5.417, 1.547, 22.699], [9.458, 4.5, 19.656], [2.651, 10.297, 24.465], [9.141, 10.423, 20.597], [5.736, 0.49, 11.256], [2.695, 1.552, 22.51], [8.641, 6.661, 14.609], [2.693, 8.551, 22.505], [7.406, 1.592, 18.886], [5.093, 10.296, 24.515], [5.091, 6.794, 24.517], [6.426, 8.622, 13.758], [5.362, 8.531, 20.14], [1.281, 10.302, 22.992], [3.618, 0.813, 16.715], [7.944, 5.048, 22.513], [10.342, 6.798, 24.518], [6.482, 9.971, 20.979], [7.899, 6.802, 24.468], [2.169, 5.176, 18.595], [6.534, 3.296, 22.992], [5.841, 2.974, 18.959], [1.284, 3.302, 22.994], [1.677, 3.447, 20.891], [6.714, 7.027, 20.934], [7.946, 1.551, 22.511], [1.245, 7.824, 18.676], [7.903, 3.299, 24.469], [2.994, 5.101, 20.472], [3.944, 8.545, 24.091], [9.194, 8.549, 24.096], [7.836, 5.308, 20.384], [6.53, 6.796, 22.993], [9.197, 5.048, 24.097], [2.65, 6.801, 24.461], [3.949, 1.546, 24.093], [3.892, 7.008, 20.308], [0.294, 1.298, 17.375], [6.532, 10.297, 22.992], [0.165, 8.551, 22.706], [4.213, 3.548, 20.06], [6.883, 8.765, 18.862], [5.258, 6.357, 16.622], [9.119, 7.004, 19.856], [9.198, 1.551, 24.097], [2.237, 8.426, 20.312], [0.167, 1.554, 22.706], [2.695, 5.046, 22.508], [1.279, 6.8, 22.989], [4.274, 1.888, 15.067], [5.992, 3.715, 17.08], [0.165, 5.05, 22.704], [3.772, 9.648, 19.799], [7.941, 7.538, 12.665], [0.003, 9.7, 15.298], [7.801, 5.685, 16.82], [1.981, 10.413, 17.681], [3.805, 9.741, 13.866], [9.806, 10.035, 17.774], [7.634, 0.025, 16.957], [7.603, 8.379, 16.275], [6.371, 5.191, 18.952], [9.084, 3.958, 15.22], [2.493, 1.562, 20.018], [2.312, 8.382, 15.605], [4.668, 8.039, 15.146], [1.522, 9.801, 13.824], [0.242, 0.547, 11.895], [7.066, 3.351, 20.754], [5.71, 0.684, 13.472], [4.984, 4.829, 11.55], [2.027, 2.599, 17.858], [9.902, 7.145, 17.024], [0.275, 4.58, 17.188]]}, "structure_after_r2SCAN": {"cell_angstrom": [10.5, 10.5, 30.0], "elements": "O O O O O Si Si Si Si O Si Si O O O O O O O O Si Si O O Si Si O O O O Si O O Si Si O O Si O O Si Si Si Si O Si O O O O O O Si Si O O O Si O O O O O Si O O O O O Si O O Hf O Hf Hf Hf Hf O O O O O O O O O O O Hf O O O O O O O O O O O O O O Hf Hf Hf O O O O O Hf Hf Hf O O O O O Hf Hf Hf Hf Hf Hf O Hf O Hf Hf O O O O O Hf Hf O O Hf O O O O Th O O O O O Th O O Sr Th O Th Th O O Th Sr O O O", "tags": "0110100111100100111001010110001111000011111110111000011100000000001110012211112111212112212221211212122112122121212112121221222211221111212221121111111111111111111111", "positions_angstrom": [[1.5, 6.109, 8.813], [2.993, 4.269, 12.657], [8.423, 9.706, 12.075], [9.453, 1.032, 5.486], [9.511, 1.906, 16.446], [4.208, 8.184, 6.491], [9.647, 2.476, 6.281], [0.741, 7.333, 11.818], [3.739, 7.803, 11.399], [3.92, 9.282, 10.78], [7.996, 4.895, 9.691], [3.072, 6.487, 8.679], [7.533, 4.379, 8.182], [10.516, 7.566, 10.368], [8.498, 3.562, 5.867], [2.8, 2.696, 7.805], [2.144, 1.379, 10.053], [0.799, 5.748, 12.048], [4.647, 7.113, 12.516], [9.347, 2.106, 7.844], [7.524, 4.675, 6.596], [1.355, 4.312, 12.498], [7.769, 8.031, 7.924], [2.485, 1.543, 12.704], [6.704, 9.218, 7.954], [10.49, 6.549, 9.084], [0.898, 3.733, 13.932], [3.265, 4.152, 5.72], [8.193, 6.123, 6.211], [9.105, 8.671, 5.684], [1.464, 1.732, 11.462], [5.178, 9.898, 16.253], [9.158, 0.628, 9.972], [7.719, 3.252, 12.147], [9.963, 10.041, 5.997], [0.976, 9.902, 5.478], [5.645, 8.907, 6.769], [2.952, 1.328, 8.669], [6.182, 2.957, 12.608], [8.323, 4.482, 12.951], [2.183, 4.217, 17.214], [8.857, 7.089, 16.093], [9.154, 0.524, 11.573], [6.604, 5.387, 17.196], [9.566, 5.296, 9.443], [2.338, 2.895, 6.248], [8.504, 1.805, 12.322], [3.664, 6.658, 10.19], [10.41, 8.139, 12.9], [3.351, 7.867, 7.844], [0.69, 3.065, 6.116], [9.98, 10.101, 7.619], [4.397, 5.188, 6.359], [5.052, 10.244, 10.09], [5.951, 9.111, 9.362], [7.746, 3.522, 10.524], [5.934, 4.643, 6.156], [2.359, 10.478, 6.093], [3.961, 5.355, 7.927], [3.424, 9.337, 5.671], [2.252, 0.192, 7.725], [2.692, 1.472, 5.498], [4.458, 0.77, 8.933], [8.807, 7.499, 6.818], [10.143, 7.243, 7.681], [4.354, 6.725, 5.744], [2.211, 7.994, 11.977], [0.892, 3.238, 11.346], [7.26, 6.062, 10.545], [9.003, 0.622, 8.401], [7.481, 0.161, 7.971], [7.433, 0.882, 14.927], [4.355, 5.158, 23.946], [5.505, 3.407, 24.371], [8.63, 8.879, 20.248], [0.493, 6.049, 18.723], [2.888, 2.969, 14.369], [1.063, 8.848, 16.874], [10.755, 3.417, 24.375], [2.999, 4.34, 15.836], [4.88, 1.621, 18.197], [1.855, 10.309, 20.74], [3.063, 3.415, 24.322], [2.052, 1.431, 15.424], [5.826, 5.158, 22.557], [10.9, 1.905, 19.185], [1.752, 6.628, 20.698], [5.824, 8.66, 22.555], [10.752, 10.416, 24.37], [9.163, 1.921, 20.189], [8.31, 10.414, 24.32], [8.352, 8.664, 22.363], [5.826, 1.661, 22.552], [9.825, 4.561, 19.578], [3.06, 10.412, 24.318], [9.523, 10.554, 20.527], [5.831, 0.547, 11.193], [3.104, 1.667, 22.363], [8.959, 6.596, 14.562], [3.102, 8.665, 22.358], [7.798, 1.689, 18.764], [5.502, 10.41, 24.368], [5.5, 6.908, 24.37], [6.564, 8.557, 13.747], [5.766, 8.628, 19.977], [1.69, 10.416, 22.845], [3.941, 0.883, 16.595], [8.353, 5.162, 22.365], [10.751, 6.913, 24.371], [6.877, 10.066, 20.825], [8.308, 6.917, 24.321], [2.573, 5.239, 18.459], [6.944, 3.411, 22.845], [6.218, 3.031, 18.829], [1.694, 3.417, 22.847], [2.068, 3.57, 20.748], [7.116, 7.145, 20.786], [8.355, 1.666, 22.364], [1.661, 7.875, 18.549], [8.312, 3.414, 24.322], [3.415, 5.197, 20.327], [4.353, 8.66, 23.943], [9.603, 8.663, 23.948], [8.196, 5.41, 20.242], [6.94, 6.91, 22.846], [9.606, 5.163, 23.949], [3.059, 6.915, 24.314], [4.358, 1.66, 23.946], [4.292, 7.104, 20.175], [0.652, 1.35, 17.245], [6.941, 10.412, 22.845], [0.574, 8.665, 22.558], [4.598, 3.603, 19.956], [7.284, 8.864, 18.702], [5.589, 6.405, 16.502], [9.504, 7.088, 19.73], [9.607, 1.666, 23.95], [2.651, 8.525, 20.163], [0.576, 1.669, 22.559], [3.104, 5.16, 22.361], [1.689, 6.914, 22.842], [4.54, 1.943, 14.931], [6.391, 3.786, 16.954], [0.574, 5.164, 22.556], [4.172, 9.732, 19.626], [8.13, 7.528, 12.679], [0.262, 9.906, 15.325], [8.156, 5.779, 16.824], [2.324, 10.464, 17.554], [3.98, 9.79, 13.748], [10.136, 10.093, 17.781], [8.028, 0.076, 16.827], [8.076, 8.463, 16.148], [6.671, 5.265, 18.857], [9.276, 3.977, 15.164], [2.873, 1.681, 19.887], [2.477, 8.391, 15.453], [4.773, 8.025, 15.016], [1.722, 9.925, 13.777], [0.304, 0.61, 11.883], [7.441, 3.451, 20.63], [5.964, 0.669, 13.425], [5.11, 4.862, 11.471], [2.405, 2.664, 17.712], [10.286, 7.175, 16.93], [0.618, 4.623, 17.119]]}, "run_times": ["melt and quench of 2 cells with the learned potential PET-MAD, 64 runs (166 atoms): 2,112 to 5,669 s each on 4 vCPUs (AMD EPYC, Intel Xeon).", "r²SCAN relaxation, 128 runs (166 atoms): 172 to 1,540 s each on 16 vCPUs (AMD EPYC, Intel Xeon).", "HSE06 single point, 4 runs (166 atoms): 456 to 964 s each on 16 vCPUs (AMD EPYC, Intel Xeon)."]}